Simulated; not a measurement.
{"formula": "KCeBr4", "space_group": "C2/m", "property": "refractive index and optical absorption", "method": {"name": "r²SCAN+rVV10 by independent particles, moved to HSE06's gap, without excitons, local fields, phonons or spin–orbit coupling", "program": "dft", "known_error": "We have no test on magnets, and in our tests on 54 other crystals with direct gaps over 1.2 eV, it missed the refractive index measured below the gap by 3% on average."}, "notes": ["Spin–orbit coupling, which is left out, splits a partly filled f shell, and may change the gap and this spectrum markedly.", "The onsets share the error of HSE06's gap. We have no test on such magnets, and in our tests on 44 magnetic insulators of 3d metals HSE06 missed the measured gap by 0.7 eV on average.", "Coordinates of k are in the reciprocal axes of the conventional cell.", "The remaining notes are on the crystal's structure and ground state.", "r²SCAN leaves the 4f electron of trivalent Ce at the Fermi level, which can make an insulator a metal. A partly filled 4f shell has several states in r²SCAN, and a calculation can end in one that is up to 0.1 eV per atom above the lowest.", "r²SCAN+rVV10 can choose the wrong magnetic order, or give one to a crystal that really has none."], "caution": "Some of these results are doubtful; see the notes after them.", "structure": {"cell": {"a": 11.896, "b": 4.573, "c": 8.345, "beta": 104.72}, "sites": [["K", "2a", 0, 0, 0], ["Ce", "2d", 0, 0.5, 0.5], ["Br", "4i", 0.1287, 0, 0.4046], ["Br", "4i", 0.3671, 0, 0.1624]], "relaxed_in": "r²SCAN+rVV10", "starting_structure": "a calculated one from the Alexandria database"}, "values": {"refractive_index_at_long_wavelengths": 1.65, "electronic_permittivity": 2.74, "refractive_index_at_589_nm": 1.67, "refractive_index_at_589_nm_by_polarisation": {"at 12° from a": 1.64, "along b": 1.68, "at 26° from c": 1.7}, "birefringence_at_long_wavelengths": 0.057, "birefringence_at_589_nm": 0.061, "abbe_number": 51, "onset_of_direct_absorption_at_1_per_μm_eV": 5.99, "onset_above_band_gap_eV": 1.74, "onset_of_direct_absorption_at_10_per_μm_eV": 7.16, "direct_absorption_at_589_nm_per_μm": 0, "efficiency_of_an_ideal_solar_cell_0.5_μm_thick_by_direct_absorption_percent": 0.0}, "ground_state": {"method": "r²SCAN+rVV10", "program": "dft", "energy_above_hull_meV_per_atom": 86, "magnetic_order": "ferromagnetic", "kind_of_order_is_decided_in_this_method": false}, "notes_on_the_results": {"notes": ["Every transition is moved up by 3.27 eV, which makes the least direct gap 4.31 eV, as in HSE06. The band gap in HSE06 is 4.25 eV, and without phonons nothing is absorbed between the two.", "The transition across r²SCAN+rVV10's least direct gap, at the zone-boundary point k = (0.5, 0.5, 0), is forbidden or nearly so: its Kane energy 2|p|²/m is under 0.01 eV. No transition at that point up to 3.0 eV higher has a mean Kane energy of 1 eV.", "Direct absorption that is under 1 per μm, but can still matter in a thick piece, begins at the least direct gap of 4.31 eV.", "Some polarisation reaches 1 per μm at 5.81 eV, and at 6.30 eV all of them do, a spread of 0.49 eV. The first polarisation lies at 26° from c and the last along b, 90° apart. In between, the strongest absorption falls back to 1.0 per μm, at 5.94 eV.", "Up to 11 eV, the mean ε₂, smoothed by 0.1 eV, has peaks of 0.49 at 6.6 eV and 3.9 at 8.7 eV.", "The shift exceeds the gap that it corrects, so the strength of the absorption near the edge is uncertain. Where that absorption is strong, the index is uncertain too, even at long wavelengths. In a magnet one shift for all transitions is crude, and those within an ion's own shell, which colour many such crystals, are missing. Local fields would lower the index and the absorption most for light polarised perpendicular to its layers. In our tests on four layered semiconductors, that index less the one within the layers was 0.2 to 0.6 too high, so a large birefringence may be half the real one, and a small one many times too small or of the wrong sign. r²SCAN+rVV10 misplaces the f levels of Ce, so the transitions from or to them are unreliable.", "The remaining notes are on the crystal's structure and ground state.", "Started from a learned potential's guess instead, DFT relaxes the crystal into another form, with space group C2/m and 33.86 Å³ per atom, which is 7 meV per atom lower, and which the energy above the hull doesn't count.", "The magnetic order is undecided, since the lowest states are too close to rank with confidence.", "The magnetic order is in doubt, since the runs that ranked the orders may have filled the orbitals differently.", "An earlier run with moments ended about 30 meV per atom below the ground state that is given, in a state of the electrons that the final runs didn't find again. So the crystal's energy is probably too high by about that, and the differences between its magnetic orders are in doubt.", "Beside the open 4f shell of trivalent Ce, the gap in r²SCAN+rVV10 usually opens at the 4f levels, and one of this size was typically a third of HSE06's in our tests."]}, "run_times": {"this_property": ["HSE06 single point with band energies (6 atoms, 36 k-points, bands at 5 k-points, spin-polarised): 63 s on 16 vCPUs (AMD EPYC).", "r²SCAN+rVV10 single point with independent-particle optics, 2 runs (6 atoms, 192 k-points, spin-polarised): 53 s (1 k-point for the optics, 23 empty bands) and 2.8 min (50 empty bands, k·p interpolation between the k-points) on 16 vCPUs (Intel Xeon).", "Together these used 76 vCPU-minutes."]}}